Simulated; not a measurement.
{"formula": "Sc4GaC2S", "space_group": "P-6m2", "property": "orbital make-up of the electronic states", "method": {"name": "r²SCAN, with Löwdin's projections of the states", "program": "our DFT code", "known_error": "In our tests on 61 crystals, our DFT code and VASP agreed within 0.05 eV on a centre and 1 point on a share nine times in ten, but another choice of orbitals often changes a share by 10 to 60% of itself, and typically moves a centre by 0.1 eV, or by 0.3 for an early metal's d and 0.7 for a metal's p."}, "notes": ["Our DFT code projects the states on free atoms' orbitals, made orthogonal by Löwdin's method, and our own script averages over energy, so counts and shares are approximate.", "A shell's centre is the mean energy of the middle 80% of its filled states, over all its element's atoms, and its marks are the means around their 10% and 90% points. Its count includes its share of the bonds, so a formally empty shell has one too.", "Energies are from the Fermi level, and states are counted down to −17 eV. A shell may have gaps between its marks, so its centre is a mean and needn't be a level. Weight in a distant band can pull a mark far out, and the centre too.", "Densities of states are of both spins, and are converged to about 5%, except beside narrow peaks and in dips. Those at the Fermi level are averaged over about 0.1 eV, so beside a steep edge they take in its tail.", "The rest of the states lies in shells that aren't named, such as most elements' outer s, or in no orbital, as between the atoms. Most metals' empty p shells aren't projected on, so their neighbours' counts and shares take in part of that weight.", "The d shell of Sc is wide enough to take in part of the neighbours' states, so its weight in the filled states and at the Fermi level can be too high."], "caution": "The crystal's structure or ground state is in some doubt; see the notes after the results.", "values": {"filled_shells": {"Sc 3d": {"electrons_per_atom": 1.7, "centre_eV": -2.24, "lower_mark_eV": null, "upper_mark_eV": -0.4}, "Ga 4s": {"electrons_per_atom": 1.4, "centre_eV": -5.24, "lower_mark_eV": -7.2, "upper_mark_eV": -2.7}, "Ga 4p": {"electrons_per_atom": 2.2, "centre_eV": -1.3, "lower_mark_eV": -5.4, "upper_mark_eV": -0.1}, "C 2p": {"electrons_per_atom": 3.5, "centre_eV": -1.63, "lower_mark_eV": -2.8, "upper_mark_eV": -0.8}, "S 3p": {"electrons_per_atom": 4.8, "centre_eV": -3.69, "lower_mark_eV": -5.1, "upper_mark_eV": -1.9}}, "states_at_the_fermi_level_per_eV_per_atom": 0.33, "mean_states_per_eV_per_atom_in_ranges_from_the_fermi_level": {"−1.5 to 0 eV": 0.7, "−0.3 to 0 eV": 0.67, "0 to 0.3 eV": 0.13, "0 to 1.5 eV": 0.28}, "shares_at_the_fermi_level_percent": {"Ga 4p": 47, "Sc 3d": 43, "C 2p": 3, "Ga 4s": 2, "the rest": 5}, "states_at_the_fermi_level_per_eV_per_atom_of_its_element": {"Sc 3d": 0.28, "Ga 4s": 0.044, "Ga 4p": 1.25, "C 2p": 0.041, "S 3p": 0.004}}, "structure": {"cell": {"a": 3.379, "c": 13.296}, "sites": [["Sc", "2g", 0, 0, 0.3666], ["Sc", "2h", "1/3", "2/3", 0.182], ["Ga", "1a", 0, 0, 0], ["C", "2i", "2/3", "1/3", 0.2732], ["S", "1d", "1/3", "2/3", 0.5]], "relaxed_in": "r²SCAN", "starting_structure": "a calculated one from the Open Quantum Materials Database"}, "ground_state": {"method": "r²SCAN", "program": "our DFT code", "energy_above_hull_meV_per_atom": 52, "magnetic_order": "none", "kind_of_order_is_decided_in_this_method": false}, "notes_on_the_results": {"notes": ["Part of Sc 3d lies far down, among the s bands, which pull its lower mark down to −7.6 eV, so that isn't given as a value.", "Within 1.5 eV of the Fermi level the density of states, per eV and atom and averaged over about 0.1 eV, is highest (1.25) at the lower end of that range. Within 1.5 eV of the Fermi level it is lowest (0.088) at +0.25 eV.", "The remaining notes are on the crystal's structure and ground state.", "The magnetic order is undecided, since the lowest states are too close to rank with confidence."]}, "run_times": {"this_property": ["Our DFT code, r²SCAN single point with density of states (8 atoms, 432 k-points, 2,420-point k-mesh for the density of states): 31 s on 4 vCPUs (AMD EPYC)."]}}